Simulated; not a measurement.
{"property": "energy of a planar fault", "host": "AlN", "host_structure": "zinc-blende", "fault": "intrinsic stacking fault on (1 1 1)", "series": ["The intrinsic stacking fault on (1 1 1) in zinc-blende crystals", "Planar faults in zinc-blende AlN"], "definition": "The energy is the excess over the perfect crystal, for each unit of the fault's area. A negative energy means that the faulted crystal lies below the perfect one.", "method": "r²SCAN, with plane waves and PAW, in a periodic cell of 40 atoms with no vacuum, and one fault in its 50 Å. The stacking defines the structure, so none was searched for. The atoms and the cell relaxed along the normal, keeping the threefold symmetry. The plane waves faded out smoothly about a cutoff of 510 eV, with Gaussian smearing of 0.01 eV, and energies are taken to zero width. It was relaxed on 9×9×1 k-points, and its energy is on 15×15×1. The DFT code's search for lower electronic states ran on each final structure, and included magnetic ones. HSE06, PBEsol and LDA repeated it as single points on r²SCAN's structures, at 480, 480 and 480 eV. The structures were scaled by 1.002 for PBEsol and 0.994 for LDA, which brings the pure host to that functional's own volume. HSE06 took the coarser mesh, and its energies add r²SCAN's change from that to the finer one. TASK gave band edges alone. There is no spin–orbit coupling, and no vibration or temperature. Neighbours are listed out to 2.31 Å, or to 1.22 times the nearest one's distance if that is more.", "known_errors": "Against measured intrinsic, I2 and single Shockley faults in 20 semiconductors, the median error was 10% (6 mJ/m²) in r²SCAN, 11% in HSE06, 18% in PBEsol and 29% in LDA. r²SCAN missed by a factor of 1.7 to 4.6 in ZnO, where it was low, and in GaN, InN, BeO, ZnS and ZnSe, where it was high. Other stackings' energies weren't checked. Cells half as long again moved 14 faults' energies by 1.2 mJ/m² (0.5%) on average, and at most by 9 (2.5%).", "fault_energy_mJ_per_m2": {"r2SCAN": -165, "HSE06": -181, "PBEsol": -151, "LDA": -155}, "agreement": "The methods agree on the sign. They span 30, or 18% of their mean size.", "beyond_DFT": {"about": "The random-phase approximation on r²SCAN's orbitals, in the DFT code, for unrelaxed and evenly spaced layers in a cell of 16 atoms, on 11×11×2 k-points, at 570 eV with screening to 300. The estimate adds its difference from r²SCAN there to r²SCAN's relaxed energy. On 19 measured faults such estimates had a median error of 16% (4 mJ/m²), against about 10% for r²SCAN.", "in_that_cell_mJ_per_m2": {"r2SCAN": -159, "RPA": -163}, "RPA_estimate_mJ_per_m2": -169}, "band_edges": {"about": "These are one-electron levels of the repeated cell, with no exciton. Each shift is from the perfect crystal's edge, aligned by the atoms' potentials midway between faults, and a narrowing over the gap means that the bands overlap. r²SCAN looked for the edges at the crystal's valleys and along lines of the plane's zone, and the other functionals took its best k-points, which are in the cell's first two reciprocal vectors. A share is a level's within 4 Å of a fault's middle, where 15% of the atoms lie. A level that the fault binds weakly or repels depends on the faults' spacing, and on the field that their steps of potential leave between them. A shift away from the gap comes from the repetition, and a lone fault has none. Against 12 measured falls of an exciton's energy at stacking faults, HSE06's narrowing had a median error of 23% (0.03 eV). It was within 15% for six of seven faults in 4H-SiC and 78% too large for the (4,1) fault, and 31 to 52% too small in GaN, ZnO and GaAs. Other boundaries' levels weren't checked. Cells half as long again moved five narrowings by 0.02 eV (14%) on average, and more than doubled 3C-SiC's, which is polar.", "HSE06": {"perfect_gap_eV": 4.544, "narrowing_eV": 0.163, "last_filled_level": {"shift_eV": 0.14, "share_near_a_fault": 0.12, "k_in_the_plane": [0.0, 0.0]}, "first_empty_level": {"shift_eV": -0.023, "share_near_a_fault": 0.03, "k_in_the_plane": [0.5, 0.0]}}, "r2SCAN": {"perfect_gap_eV": 3.943, "narrowing_eV": 0.169, "last_filled_level": {"shift_eV": 0.143, "share_near_a_fault": 0.12, "k_in_the_plane": [0.0, 0.0]}, "first_empty_level": {"shift_eV": -0.026, "share_near_a_fault": 0.03, "k_in_the_plane": [0.5, 0.0]}}, "TASK": {"perfect_gap_eV": 4.663, "narrowing_eV": 0.202, "last_filled_level": {"shift_eV": 0.167, "share_near_a_fault": 0.12, "k_in_the_plane": [0.0, 0.0]}, "first_empty_level": {"shift_eV": -0.036, "share_near_a_fault": 0.03, "k_in_the_plane": [0.5, 0.0]}}, "agreement_on_the_narrowing": "The methods agree on the sign. They span 0.039, or 22% of their mean size."}, "rise_in_an_electron's_potential_energy_across_the_fault_towards_the_cation_face_eV": {"r2SCAN": 0.499, "HSE06": 0.497, "PBEsol": 0.476, "LDA": 0.485}, "at_the_fault_r2SCAN": {"energy_for_each_cell_of_the_plane_meV": -85.1, "area_of_that_cell_ang2": 8.27, "on_the_coarser_mesh_mJ_per_m2": -165, "expansion_along_the_normal_ang": -0.044, "before_relaxing_mJ_per_m2": -158, "layers_by_cubic_or_hexagonal_stacking": "ccccccccchhccccccccc", "nearest_inequivalent_atoms": [{"element": "N", "height_ang": -5.35, "stacking": "cubic", "neighbours_ang": "4 Al at 1.893", "bader_charge_e": -2.49}, {"element": "Al", "height_ang": -4.72, "stacking": "cubic", "neighbours_ang": "4 N at 1.893", "bader_charge_e": 2.49}, {"element": "N", "height_ang": -2.82, "stacking": "cubic", "neighbours_ang": "4 Al at 1.893", "bader_charge_e": -2.5}, {"element": "Al", "height_ang": -2.19, "stacking": "hexagonal", "neighbours_ang": "1 N at 1.884, 3 N at 1.892", "bader_charge_e": 2.5}, {"element": "N", "height_ang": -0.31, "stacking": "hexagonal", "neighbours_ang": "1 Al at 1.884, 3 Al at 1.889", "bader_charge_e": -2.5}, {"element": "Al", "height_ang": 0.31, "stacking": "hexagonal", "neighbours_ang": "4 N at 1.888", "bader_charge_e": 2.5}, {"element": "N", "height_ang": 2.19, "stacking": "hexagonal", "neighbours_ang": "4 Al at 1.888", "bader_charge_e": -2.5}, {"element": "Al", "height_ang": 2.81, "stacking": "cubic", "neighbours_ang": "3 N at 1.889, 1 N at 1.894", "bader_charge_e": 2.5}, {"element": "N", "height_ang": 4.71, "stacking": "cubic", "neighbours_ang": "4 Al at 1.893", "bader_charge_e": -2.49}, {"element": "Al", "height_ang": 5.34, "stacking": "cubic", "neighbours_ang": "4 N at 1.893", "bader_charge_e": 2.49}]}, "perfect_crystal_r2SCAN": {"space_group": "F-43m (216)", "unstrained_cell_to_which_the_indices_refer": {"a_ang": 4.37, "b_ang": 4.37, "c_ang": 4.37, "alpha": 90.0, "beta": 90.0, "gamma": 90.0}, "bulk_modulus_at_fixed_shape_and_sites_GPa": 210, "unstrained_gap_eV": 3.94, "atoms": [{"element": "N", "neighbours_ang": "4 Al at 1.892", "bader_charge_e": -2.49}, {"element": "Al", "neighbours_ang": "4 N at 1.892", "bader_charge_e": 2.49}]}, "structure_r2SCAN": {"space_group": "P3m1 (156)", "cell_ang": [[3.09, 0.0, 0.0], [1.545, 2.676, 0.0], [0.0, 0.0, 50.418]], "atoms_ang": ["Al 0.000 0.000 0.021", "N 0.000 0.000 1.915", "Al 3.090 1.784 2.544", "N 3.090 1.784 4.437", "Al 1.545 0.892 5.066", "N 1.545 0.892 6.960", "Al 0.000 0.000 7.589", "N 0.000 0.000 9.483", "Al 3.090 1.784 10.112", "N 3.090 1.784 12.006", "Al 1.545 0.892 12.635", "N 1.545 0.892 14.529", "Al 0.000 0.000 15.158", "N 0.000 0.000 17.051", "Al 3.090 1.784 17.680", "N 3.090 1.784 19.574", "Al 1.545 0.892 20.203", "N 1.545 0.892 22.097", "Al 0.000 0.000 22.726", "N 0.000 0.000 24.610", "Al 1.545 0.892 25.229", "N 1.545 0.892 27.114", "Al 0.000 0.000 27.733", "N 0.000 0.000 29.627", "Al 3.090 1.784 30.257", "N 3.090 1.784 32.151", "Al 1.545 0.892 32.780", "N 1.545 0.892 34.673", "Al 0.000 0.000 35.302", "N 0.000 0.000 37.196", "Al 3.090 1.784 37.825", "N 3.090 1.784 39.719", "Al 1.545 0.892 40.348", "N 1.545 0.892 42.242", "Al 0.000 0.000 42.871", "N 0.000 0.000 44.765", "Al 3.090 1.784 45.393", "N 3.090 1.784 47.287", "Al 1.545 0.892 47.916", "N 1.545 0.892 49.810"]}, "run_times": ["r²SCAN relaxation of the perfect crystal, in the DFT code (2 atoms): 7 s on 8 vCPUs (AMD EPYC).", "r²SCAN relaxation of a fault, with single points of it and of the perfect crystal, in the DFT code (40 atoms): 130 s on 16 vCPUs (AMD EPYC).", "HSE06 single points on r²SCAN's structures, in the DFT code (40 atoms): 632 s on 16 vCPUs (Intel Xeon).", "PBEsol search for the perfect crystal's volume, in the DFT code (2 atoms): 5 s on 8 vCPUs (Intel Xeon).", "PBEsol single points on r²SCAN's structures, in the DFT code (40 atoms): 232 s on 16 vCPUs (Intel Xeon).", "LDA search for the perfect crystal's volume, in the DFT code (2 atoms): 5 s on 8 vCPUs (Intel Xeon).", "LDA single points on r²SCAN's structures, in the DFT code (40 atoms): 53 s on 16 vCPUs (AMD EPYC).", "TASK single points on r²SCAN's structures, in the DFT code (40 atoms): 734 s on 16 vCPUs (Intel Xeon).", "r²SCAN single points with the RPA's energy, on short unrelaxed cells, in the DFT code (16 atoms): 769 s on 32 vCPUs (AMD EPYC 9755)."]}